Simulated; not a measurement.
{"material": "Pm-3n V₃Sb(110) on P6₃/mmc Cr₂AlC(0001)", "family": "joints between two conductors", "design": {"substrate": "Cr2AlC", "film": "V3Sb", "fit": 1}, "method": "One abrupt interface between two stoichiometric slabs in vacuum, at 0 K, with the film strained to the substrate. Indices are on the axes of each space group's standard setting. Each crystal was relaxed beforehand in r²SCAN+rVV10 in VASP. The learned potential PET-MAD ranked its faces and endings, and with D3 chose the arrangement, and but for magnetic metals and some other magnets set the film's thinning and inner displacements and each slab's far face, which DFT holds as they are. r²SCAN+rVV10 in our DFT code (PAW, 480 eV, dipole correction) relaxed up to 6 Å on each side of the interface, and the same atoms of each slab alone, for up to three pairs of endings. The values are those of the pair with the highest work of separation less the cost of its two cuts, which is the potential's less what the bare slabs gain in DFT.", "check_against_measurements": {"summary": "The works were compared with published values for 30 pairs. The 6 pairs of solid elements, whose values rest on estimated surface energies, were 0.27 J/m² off (root mean square), but the 24 of a metal on a carbide, nitride or boride, mostly measured as liquid drops and then raised by 28% (the median by which the solid metals' calculated surface energies exceed their liquids' measured surface tensions), were 1.3 J/m² too high on average, and their differences hardly beat predicting none (1.15 against 1.26 J/m²). The work functions of 41 faces, nearly all of elements, were 0.31 eV off, and 0.11 eV too low on average. Works between other compounds, and the distance, are unchecked. About a fifth of the library was added after this comparison: most of its magnets, ordered alloys and semimetals, every crystal of over 24 atoms, and those with Pr, Nd or a noble gas.", "properties": {"work of separation": {"bar": "missed, with an error in a change of 1.18 J/m², against a bar of 0.45 and 1.44 for predicting no change", "least_change_taken_as_resolved": "1.45 J/m²"}, "contact potential": {"bar": "missed, with an error in a change of 0.41 eV, against a bar of 0.30 and 0.82 for predicting no change", "least_change_taken_as_resolved": "0.45 eV"}}}, "warnings": ["Cr₂AlC is taken to have no magnetic order, and so has no spin here, whether or not r²SCAN would give it a moment.", "Nothing tests how far the two crystals would react in time, or whether this interface could be grown. Other faces, endings or oxygen contents can give very different values."], "substrate": {"formula": "Cr2AlC", "space_group": "P6_3/mmc", "lattice_lengths_A": [2.824, 2.824, 12.603], "face": "(0001)", "cells_in_the_ending": 1, "outer_planes_before_relaxing": "Cr, C at 1.1 Å, Cr at 2.1 Å", "on_the_relaxed_bare_face": "each element's outermost atom lies at a depth of 0.0 Å for Cr, 1.0 Å for C and 4.2 Å for Al", "bare_work_function_eV": 4.72}, "film": {"formula": "V3Sb", "space_group": "Pm-3n", "lattice_lengths_A": [4.899, 4.899, 4.899], "face": "(110)", "cells_in_the_ending": 1, "outer_planes_before_relaxing": "V₂, V₂ at 0.9 Å, V₂ at 1.7 Å, Sb₂ at 2.6 Å", "on_the_relaxed_bare_face": "each element's outermost atom lies at a depth of 0.0 Å for V and 2.5 Å for Sb", "note": "The lattice lengths are the unstrained crystal's, and the bare levels the strained film's.", "bare_work_function_eV": 3.83}, "fit": "2 cells of V₃Sb(110) on 10 of Cr₂AlC(0001), with [001] along [1-100], in 69.1 Å² and 144 atoms; the film is strained by +1.9% and −0.1% in the plane and −0.6% along its normal", "values": {"work_of_separation_J_per_m2": 5.26, "shortest_distance_across_A": 2.12, "contact_potential_eV": -0.88}, "standard_errors": {}, "definitions": {"work_of_separation_J_per_m2": "The energy to part the interface into two relaxed slabs, with the film still strained.", "shortest_distance_across_A": "The shortest distance between an atom of the substrate and one of the film.", "contact_potential_eV": "The film's work function less the substrate's, on the bare faces that join."}, "search": ["the learned potential PET-MAD, with D3's dispersion, relaxed 48 placings of 6 pairs of endings, and has a work of separation of 5.82 J/m² for this one", "Cr₂AlC ends, before relaxing and in one cell of its face, in Cr, C at 1.1 Å, Cr at 2.1 Å", "V₃Sb ends, before relaxing and in one cell of its face, in V₂, V₂ at 0.9 Å, V₂ at 1.7 Å, Sb₂ at 2.6 Å"], "other_endings": ["in the same DFT with Cr₂AlC ending in Al, Cr at 2.1 Å, which ranks 0.95 J/m² behind: contact potential −0.66 eV and work of separation 4.28 J/m², with a bare work function of 4.49 eV for Cr₂AlC and V–Al nearest across (its joined cell's furthest atom, of Al, moved 1.65 Å; less sure, for a rearranged joined cell)", "in the same DFT with V₃Sb ending in Sb, V₂ at 0.9 Å, V₂ at 1.7 Å, V₂ at 2.6 Å (the cut goes through a plane of Sb₂, and leaves it partly filled, with Sb), which ranks 1.01 J/m² behind: contact potential −0.22 eV and work of separation 4.28 J/m², with a bare work function of 4.49 eV for V₃Sb and V–Cr nearest across (its joined cell's furthest atom, of V, moved 1.88 Å; less sure, for a rearranged joined cell)"], "bonding": "shortest distance across 2.12 Å (V–Cr, the film's atom first); contacts within 1.17 times their covalent radii and 0.7 Å of both atoms' shortest: V–Cr 40.5 per nm² at 2.12–3.21 Å, V–C 2.9 per nm² at 2.31–2.34 Å", "structure": {"cell_A": [[0.0, 4.892, 0.0], [-14.121, 0.0, 0.0], [0.0, 0.0, 38.4]], "symbols": "Al Cr C Cr Al Cr C Cr Al Cr C Cr Al Cr C Cr Al Cr C Cr Al Cr C Cr Al Cr C Cr Al Cr C Cr Al Cr C Cr Al Cr C Cr Al Cr C Cr Al Cr C Cr Al Cr C Cr Al Cr C Cr Al Cr C Cr Al Cr C Cr Al Cr C Cr Al Cr C Cr Al Cr C Cr Al Cr C Cr Sb Sb V V V V V V Sb Sb V V V V V V Sb Sb V V V V V V Sb Sb V V V V V V Sb Sb V V V V V V Sb Sb V V V V V V Sb Sb V V V V V V Sb Sb V V V V V V", "substrate_atoms": 80, "positions_from_the_learned_potential_A": [[-11.3, 1.64, 6.71], [-9.88, 0.82, 8.88], [-11.3, 0.0, 9.94], [-11.3, 1.63, 11.02], [-9.86, 0.8, 13.21], [-11.22, 1.65, 15.32], [-11.4, 4.88, 16.3], [-10.29, 0.79, 17.71], [-12.71, 4.08, 6.71], [-11.3, 3.26, 8.88], [-12.71, 2.45, 9.94], [-12.71, 4.08, 11.02], [-11.25, 3.25, 13.15], [-12.72, 4.07, 15.12], [-12.81, 2.4, 16.15], [-11.67, 3.28, 17.38], [-8.48, 1.64, 6.71], [-7.06, 0.82, 8.88], [-8.47, 0.0, 9.94], [-8.47, 1.63, 11.02], [-7.09, 0.8, 13.18], [-8.55, 1.58, 15.55], [-8.49, 0.04, 16.78], [-6.74, 0.8, 17.42], [-9.89, 4.08, 6.71], [-8.47, 3.26, 8.88], [-9.88, 2.45, 9.94], [-9.88, 4.08, 11.02], [-8.49, 3.25, 13.23], [-9.81, 4.04, 15.54], [-9.9, 2.5, 16.74], [-8.14, 3.2, 17.73], [-5.65, 1.64, 6.71], [-4.24, 0.82, 8.88], [-5.65, 0.0, 9.94], [-5.65, 1.63, 11.02], [-4.27, 0.81, 13.07], [-5.62, 1.61, 15.2], [-5.53, 4.84, 16.25], [-4.15, 0.79, 17.5], [-7.07, 4.08, 6.71], [-5.65, 3.26, 8.88], [-7.06, 2.45, 9.94], [-7.06, 4.08, 11.02], [-5.69, 3.26, 13.12], [-7.13, 4.09, 15.37], [-6.98, 2.42, 16.34], [-5.5, 3.22, 17.37], [-2.83, 1.64, 6.71], [-1.41, 0.82, 8.88], [-2.82, 0.0, 9.94], [-2.82, 1.63, 11.02], [-1.42, 0.83, 13.03], [-2.86, 1.65, 15.06], [-2.84, 0.05, 16.12], [-1.44, 0.89, 17.13], [-4.24, 4.08, 6.71], [-2.82, 3.26, 8.88], [-4.24, 2.45, 9.94], [-4.24, 4.08, 11.02], [-2.85, 3.27, 13.04], [-4.23, 4.07, 15.13], [-4.18, 2.41, 16.22], [-2.7, 3.32, 17.12], [-0.0, 1.64, 6.71], [-12.71, 0.82, 8.88], [-0.0, 0.0, 9.94], [-14.12, 1.63, 11.02], [-12.66, 0.82, 13.09], [-14.11, 1.63, 15.04], [-0.05, 4.88, 16.13], [-12.9, 0.81, 17.33], [-1.42, 4.08, 6.71], [-0.0, 3.26, 8.88], [-1.41, 2.45, 9.94], [-1.41, 4.08, 11.02], [-14.1, 3.28, 13.04], [-1.4, 4.11, 15.02], [-1.38, 2.47, 16.04], [-0.07, 3.28, 17.32], [-11.11, 0.5, 31.69], [-7.6, 2.95, 31.69], [-4.93, 2.95, 30.8], [-6.71, 0.51, 30.8], [-9.35, 1.73, 29.92], [-9.35, 4.17, 29.91], [-6.64, 2.95, 29.14], [-5.0, 0.51, 29.13], [-7.58, 0.5, 28.23], [-11.12, 2.95, 28.23], [-8.5, 2.95, 27.41], [-10.2, 0.5, 27.42], [-5.82, 1.73, 26.54], [-5.82, 4.17, 26.54], [-10.22, 2.95, 25.67], [-8.48, 0.5, 25.67], [-11.11, 0.5, 24.82], [-7.58, 2.95, 24.82], [-4.96, 2.95, 24.01], [-6.68, 0.51, 24.02], [-9.36, 1.73, 23.15], [-9.36, 4.18, 23.15], [-6.7, 2.97, 22.28], [-4.94, 0.51, 22.24], [-7.58, 0.52, 21.5], [-11.11, 2.95, 21.45], [-8.43, 2.96, 20.54], [-10.21, 0.5, 20.52], [-5.93, 1.8, 19.63], [-5.9, 4.23, 19.64], [-10.16, 2.97, 18.98], [-8.38, 0.5, 18.99], [-4.05, 0.5, 31.69], [-0.54, 2.95, 31.69], [-11.99, 2.95, 30.8], [-13.77, 0.51, 30.8], [-2.29, 1.73, 29.92], [-2.29, 4.17, 29.91], [-13.7, 2.95, 29.14], [-12.06, 0.51, 29.13], [-0.52, 0.5, 28.23], [-4.06, 2.95, 28.23], [-1.44, 2.95, 27.41], [-3.14, 0.5, 27.42], [-12.88, 1.73, 26.54], [-12.88, 4.17, 26.54], [-3.16, 2.95, 25.67], [-1.42, 0.5, 25.67], [-4.05, 0.5, 24.82], [-0.52, 2.95, 24.82], [-12.03, 2.95, 23.99], [-13.75, 0.5, 23.96], [-2.27, 1.71, 23.1], [-2.28, 4.17, 23.11], [-13.76, 2.93, 22.22], [-12.0, 0.5, 22.25], [-0.49, 0.48, 21.38], [-4.09, 2.95, 21.49], [-1.45, 2.86, 20.39], [-3.21, 0.48, 20.44], [-12.81, 1.74, 19.54], [-12.7, 4.25, 19.56], [-3.55, 2.94, 18.98], [-1.29, 4.67, 18.96]], "relaxed_positions_A": [[-11.3, 1.64, 6.71], [-9.88, 0.82, 8.88], [-11.3, 0.0, 9.94], [-11.3, 1.63, 11.02], [-9.85, 0.78, 13.19], [-11.2, 1.63, 15.3], [-11.4, 4.87, 16.27], [-10.22, 0.77, 17.65], [-12.71, 4.08, 6.71], [-11.3, 3.26, 8.88], [-12.71, 2.45, 9.94], [-12.71, 4.08, 11.02], [-11.22, 3.24, 13.14], [-12.71, 4.07, 15.09], [-12.79, 2.4, 16.11], [-11.62, 3.27, 17.33], [-8.48, 1.64, 6.71], [-7.06, 0.82, 8.88], [-8.47, 0.0, 9.94], [-8.47, 1.63, 11.02], [-7.11, 0.79, 13.16], [-8.55, 1.6, 15.52], [-8.48, 0.04, 16.75], [-6.77, 0.81, 17.39], [-9.89, 4.08, 6.71], [-8.47, 3.26, 8.88], [-9.88, 2.45, 9.94], [-9.88, 4.08, 11.02], [-8.49, 3.23, 13.2], [-9.8, 4.05, 15.51], [-9.9, 2.5, 16.73], [-8.17, 3.19, 17.69], [-5.65, 1.64, 6.71], [-4.24, 0.82, 8.88], [-5.65, 0.0, 9.94], [-5.65, 1.63, 11.02], [-4.27, 0.82, 13.06], [-5.63, 1.61, 15.16], [-5.55, 4.85, 16.21], [-4.18, 0.79, 17.4], [-7.07, 4.08, 6.71], [-5.65, 3.26, 8.88], [-7.06, 2.45, 9.94], [-7.06, 4.08, 11.02], [-5.71, 3.27, 13.11], [-7.14, 4.07, 15.35], [-6.98, 2.42, 16.31], [-5.49, 3.21, 17.3], [-2.83, 1.64, 6.71], [-1.41, 0.82, 8.88], [-2.82, 0.0, 9.94], [-2.82, 1.63, 11.02], [-1.42, 0.83, 13.01], [-2.84, 1.65, 15.06], [-2.83, 0.05, 16.11], [-1.42, 0.86, 17.12], [-4.24, 4.08, 6.71], [-2.82, 3.26, 8.88], [-4.24, 2.45, 9.94], [-4.24, 4.08, 11.02], [-2.85, 3.27, 13.03], [-4.23, 4.08, 15.1], [-4.19, 2.42, 16.17], [-2.72, 3.32, 17.12], [-0.0, 1.64, 6.71], [-12.71, 0.82, 8.88], [-0.0, 0.0, 9.94], [-14.12, 1.63, 11.02], [-12.63, 0.83, 13.08], [-14.13, 1.63, 15.03], [-0.04, 4.88, 16.09], [-12.88, 0.81, 17.25], [-1.42, 4.08, 6.71], [-0.0, 3.26, 8.88], [-1.41, 2.45, 9.94], [-1.41, 4.08, 11.02], [-14.1, 3.28, 13.03], [-1.41, 4.1, 15.01], [-1.38, 2.48, 16.05], [-0.04, 3.27, 17.24], [-11.11, 0.56, 31.72], [-7.6, 3.0, 31.73], [-4.93, 3.0, 30.83], [-6.72, 0.56, 30.83], [-9.36, 1.78, 29.95], [-9.36, 4.23, 29.95], [-6.64, 3.0, 29.17], [-5.01, 0.56, 29.17], [-7.59, 0.56, 28.27], [-11.12, 3.0, 28.27], [-8.5, 3.0, 27.45], [-10.21, 0.56, 27.45], [-5.82, 1.78, 26.58], [-5.82, 4.23, 26.58], [-10.22, 3.0, 25.71], [-8.48, 0.56, 25.71], [-11.12, 0.56, 24.86], [-7.59, 3.0, 24.85], [-4.98, 3.01, 24.03], [-6.66, 0.56, 24.04], [-9.37, 1.8, 23.18], [-9.36, 4.23, 23.17], [-6.7, 3.03, 22.29], [-4.95, 0.55, 22.24], [-7.59, 0.59, 21.53], [-11.13, 3.01, 21.47], [-8.45, 3.03, 20.56], [-10.2, 0.57, 20.53], [-5.96, 1.86, 19.63], [-5.91, 4.28, 19.66], [-10.17, 3.03, 18.99], [-8.36, 0.6, 19.0], [-4.05, 0.56, 31.72], [-0.54, 3.0, 31.73], [-11.99, 3.0, 30.83], [-13.78, 0.56, 30.83], [-2.3, 1.78, 29.95], [-2.29, 4.23, 29.95], [-13.7, 3.0, 29.17], [-12.07, 0.56, 29.17], [-0.53, 0.56, 28.27], [-4.06, 3.0, 28.27], [-1.44, 3.0, 27.45], [-3.15, 0.56, 27.45], [-12.88, 1.78, 26.58], [-12.88, 4.23, 26.58], [-3.16, 3.0, 25.71], [-1.42, 0.56, 25.71], [-4.06, 0.56, 24.86], [-0.53, 3.0, 24.85], [-12.04, 3.0, 24.0], [-13.75, 0.56, 23.97], [-2.26, 1.75, 23.12], [-2.28, 4.22, 23.13], [-13.77, 2.97, 22.24], [-11.99, 0.56, 22.28], [-0.45, 0.51, 21.39], [-4.1, 3.0, 21.51], [-1.52, 2.83, 20.41], [-3.18, 0.53, 20.44], [-12.77, 1.8, 19.53], [-12.65, 4.3, 19.52], [-3.61, 2.93, 19.0], [-1.22, 4.67, 18.96]], "largest_force_eV_per_A": 0.077}, "run_times": ["structure search with the learned potential PET-MAD and D3 (144 atoms): 388 s on 16 vCPUs (AMD EPYC).", "r²SCAN+rVV10 relaxation of a slab in our DFT code, 7 runs (64 to 144 atoms): 33 to 1,901 s each on 16 vCPUs (AMD EPYC, Intel Xeon).", "r²SCAN+rVV10 single point of a slab in our DFT code, 7 runs (64 to 144 atoms): 18 to 493 s each on 16 vCPUs (AMD EPYC, Intel Xeon)."]}